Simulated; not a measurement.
{"formula": "Rb2NaPbBr5", "space_group": "Cmc2_1", "property": "Bader charges", "method": {"name": "r²SCAN+rVV10, with Bader's analysis of the density", "program": "our DFT code", "known_error": "In our tests on over 100 crystals, our DFT code's and VASP's mean charges of an element differed by 0.01 e in the median, and by about 0.3 e at most, in perchlorates, where our DFT code's match a calculation with all the electrons."}, "notes": ["Sites are numbered by element in the order of the structure's list, and are given only where an element's atoms differ by 0.05 e or more.", "A Bader charge is not an oxidation state: in a salt it's usually smaller, and in an alloy it also counts how the atoms share the space.", "Our own script averages the atoms' charges, and gives any maximum of the density on a bond between two like atoms of a non-metal or metalloid to those atoms.", "The values leave out spin–orbit coupling.", "The remaining notes are on the crystal's structure and ground state.", "Without spin–orbit coupling, the gap in r²SCAN+rVV10 of a halide of Tl or Pb is typically about 10% too narrow.", "With spin–orbit coupling a gap in r²SCAN+rVV10 is usually too narrow, so it needn't be nearer the real one than the gap without."], "caution": "The crystal's structure or ground state is in some doubt; see the notes after the results.", "structure": {"cell": {"a": 4.575, "b": 19.364, "c": 13.978}, "sites": [["Rb", "4a", 0, 0.1041, 0], ["Rb", "4a", 0, 0.1314, 0.3857], ["Na", "4a", 0, 0.4771, 0.2261], ["Pb", "4a", 0, 0.2127, 0.6767], ["Br", "4a", 0, 0.064, 0.6307], ["Br", "4a", 0, 0.2786, 0.0313], ["Br", "4a", 0, 0.3106, 0.32], ["Br", "4a", 0, 0.3706, 0.6883], ["Br", "4a", 0, 0.4941, 0.9174]], "relaxed_in": "r²SCAN+rVV10", "starting_structure": "a calculated one from the Alexandria database"}, "values": {"mean_charges_e": {"Rb": 0.85, "Na": 0.86, "Pb": 1.2, "Br": -0.75}, "charges_of_unlike_sites_e": {"Br1": -0.75, "Br2": -0.69, "Br3": -0.7, "Br4": -0.78, "Br5": -0.83}, "mean_basin_volumes_Å3": {"Rb": 28.6, "Na": 10.2, "Pb": 25.9, "Br": 43.1}}, "ground_state": {"method": "r²SCAN+rVV10", "program": "our DFT code", "energy_above_hull_meV_per_atom": 28, "magnetic_order": "none"}, "notes_on_the_results": {"notes": ["The remaining notes are on the crystal's structure and ground state.", "The crystal's relaxation moved far from the starting structure."]}, "run_times": {"this_property": ["Our DFT code, r²SCAN+rVV10 single point with Bader charges (18 atoms, 80 k-points): 50 s on 16 vCPUs (Intel Xeon)."]}}